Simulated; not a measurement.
{"formula": "NdB3O6", "space_group": "C2/c", "property": "point defect", "of": {"defect": "O vacancy", "site": ["O", "8f", 0.1056, 0.1118, 0.712]}, "method": {"name": "DD-RSH-CAM supercell at one k-point, with the atoms held where r²SCAN left them after a search in PBEsol, and corrected for its size", "program": "VASP 6.6.1, with our DFT code for the band gap and the permittivities, and pydefect 0.10.1 for the correction", "known_error": "Seven anion vacancies' levels were 0.2 eV from measured ones on average."}, "notes": ["VASP then ran DD-RSH-CAM on five of the defect's structures and on the perfect cell, with the atoms held. Those are the states that were stable in r²SCAN or might become so, and the hybrid hasn't tested any other charge. The valence-band top is the perfect cell's highest level, moved by r²SCAN's step from its k-point to the true top, and the gap of 9.6 eV is DD-RSH-CAM's by our DFT code. The 4f electrons of Nd are held in the core, so any band edge, level or trapping that they would bring is left out. DD-RSH-CAM's share of exact exchange falls from 100% at short range to 32% at long range, which is the inverse of the crystal's electronic permittivity, and is half way between at 0.3 Å.", "The remaining notes are on the crystal's structure and ground state.", "A real form can lie above another if it is made at high pressure or temperature. DFT can also misrank two forms, as r²SCAN puts rutile above anatase, and hcp Co above bcc.", "Nd is calculated as trivalent, with its 4f electrons held in the core, so their moment and levels are left out. Its PAW file is pslibrary's, regenerated with an added f projector that was set by agreement with VASP.", "The gap in r²SCAN is usually too narrow, but the 4f levels that are left out, above all Pr's and Tb's, can really lie inside a wide gap, and make the real one narrower still."], "caution": "Some of these results are doubtful; see the notes after them.", "values": {"host_band_gap_eV": 9.58, "stable_charges": [2, 0, -2], "further_charges_may_be_stable": true, "transition_levels": [{"charges": "+2/0", "above_valence_band_eV": 5.39, "below_conduction_band_eV": 4.19}, {"charges": "0/-2", "above_valence_band_eV": 7.79, "below_conduction_band_eV": 1.79}]}, "structure": {"cell": {"a": 9.8, "b": 8.102, "c": 6.37, "beta": 126.56}, "sites": [["Nd", "4e", 0, 0.1984, 0.25], ["B", "4e", 0, 0.7791, 0.25], ["B", "8f", 0.2254, 0.433, 0.0839], ["O", "8f", 0.1022, 0.3123, 0.9926], ["O", "8f", 0.1056, 0.1118, 0.712], ["O", "8f", 0.2006, 0.4121, 0.5009]], "relaxed_in": "r²SCAN", "starting_structure": "a measured one from the Crystallography Open Database"}, "ground_state": {"method": "r²SCAN", "program": "our DFT code", "energy_above_hull_meV_per_atom": 11, "magnetic_order_without_4f_moments": "none"}, "notes_on_the_results": {"notes": ["Charges from +2 to −2 were calculated, in a supercell of 80 atoms whose images lie 9.8 Å apart. There, at one mean-value k-point, away from Γ, VASP relaxed 16 defect structures with PBEsol, and then, with r²SCAN, the best at each charge that the defect held. A relaxation stops, often at its first step in the second functional, once it is predicted to gain under 4 meV more in the first or 8 meV in the second, and that gain is counted. One that runs out of steps may have up to 50 meV left. The size correction (after Kumagai and Oba) uses a static permittivity of 7.7 to 8.6 by axis. Of three sites it is on the one that is lowest at a charge of +2, by 0.07 and 0.71 eV in PBEsol. Its other charges were started only there, and on another site its levels may differ.", "As the Fermi level rises through the gap, the defect's charge goes from +2 to 0, then −2. (+2/0) lies 5.39 eV above the valence-band top and 4.19 eV below the conduction-band bottom. It takes more than one electron at once (negative U), and there the charge +1 lies 0.72 eV higher. (0/−2) lies 7.79 eV above the valence-band top and 1.79 eV below the conduction-band bottom. It takes more than one electron at once, but there the charge −1 lies 0.00 eV higher, so near that a negative U isn't shown.", "Counting from the valence-band top, the study from r²SCAN's energies, in HSE06's gap of 7.4 eV, has (+2/0) at 3.75 eV; (0/−1) at 6.12 eV; (−1/−2) at 6.27 eV. That puts (+2/0) 3.63 eV, (0/−1) 1.26 eV and (−1/−2) 1.11 eV below HSE06's conduction-band bottom.", "At a charge of +2, its 2 nearest B (at first 1.41 to 1.49 Å away) move about 0.45 Å outwards. At a charge of 0, its 2 nearest B (at first 1.41 to 1.49 Å away) move about 0.3 Å inwards. At a charge of −2, its 2 nearest B (at first 1.41 to 1.49 Å away) move by 0.1 to 0.4 Å inwards.", "At a charge of 0, DD-RSH-CAM leaves a force of 0.7 eV/Å, net of any in the perfect cell, on an atom, so that state might gain up to some tenths of an eV by relaxing.", "In the study in r²SCAN, the last electron at a charge of −2 is bound hardly more deeply, if at all, than one that traps itself in the perfect crystal, which gains 1.26 eV with its self-interaction avoided. So it may belong or pass to the host, and that charge may not be stable. In our tests on nine oxides of Zn, Cd or main-group metals, DD-RSH-CAM's gap was always wider than the measured one, by 0.7 eV on average. So this gap may be too wide, and levels may lie nearer one edge or both than is given.", "The remaining notes are on the crystal's structure and ground state.", "The crystal lies 11 meV per atom above another structure of this formula, one from the Materials Project in space group Pnma."]}, "run_times": {"this_property": ["Our DFT code, r²SCAN DFPT permittivity and Born charges with their ground state (20 atoms, 48 k-points): 57 s on 16 vCPUs (AMD EPYC).", "Our DFT code, RPA@r²SCAN dielectric matrix at one q-point with its ground state (20 atoms, 3 k-points, 847 empty bands, 150 eV screening cutoff): 12 s on 16 vCPUs (Intel Xeon).", "Our DFT code, DD-RSH-CAM single point (20 atoms, 3×3×3 k-mesh): 32 s on 16 vCPUs (Intel Xeon).", "Our DFT code, DD-RSH-CAM's screened stand-in single point with band energies (20 atoms, 3×3×3 k-mesh, bands at 5 k-points): 79 s on 16 vCPUs (Intel Xeon).", "Our DFT code, r²SCAN single point (20 atoms, 48 k-points): 6 s on 4 vCPUs (AMD EPYC).", "Our DFT code, HSE06 single point with band energies (20 atoms, 3×3×3 k-mesh, bands at 5 k-points): 58 s on 16 vCPUs (AMD EPYC).", "Our DFT code, r²SCAN single point with band energies (20 atoms, 100 k-points, bands at 4 k-points): 16 s on 4 vCPUs (AMD EPYC).", "Our DFT code, r²SCAN DFPT Γ-point phonons, permittivity and Born charges with their ground state (20 atoms, 48 k-points): 4.6 min on 16 vCPUs (AMD EPYC).", "pydefect, finite-size charge corrections, 20 runs: 2 to 3 s each on 4 vCPUs, summing to 42 s.", "Its runs, timed or not, include those on the perfect crystal, and the semilocal search for the defect's structures."]}}